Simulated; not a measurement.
{"formula": "Li2TcI6", "space_group": "R-3", "property": "Bader charges", "method": {"name": "r²SCAN+rVV10, with Bader's analysis of the density", "program": "our DFT code", "known_error": "In our tests on over 100 crystals, our DFT code's and VASP's mean charges of an element differed by 0.01 e in the median, and by about 0.3 e at most, in perchlorates, where our DFT code's match a calculation with all the electrons."}, "notes": ["A Bader charge is not an oxidation state: in a salt it's usually smaller, and in an alloy it also counts how the atoms share the space.", "Our own script averages the atoms' charges, and gives any maximum of the density on a bond between two like atoms of a non-metal or metalloid to those atoms.", "The values leave out spin–orbit coupling.", "The remaining notes are on the crystal's structure and ground state.", "Without a U, the gap in r²SCAN+rVV10 of a compound with moments on an open d shell can be several times too narrow.", "With spin–orbit coupling a gap in r²SCAN+rVV10 is usually too narrow, so it needn't be nearer the real one than the gap without.", "r²SCAN+rVV10 can choose the wrong magnetic order, or give one to a crystal that really has none."], "values": {"mean_charges_e": {"Li": 0.9, "Tc": 1.03, "I": -0.47}, "mean_basin_volumes_Å3": {"Li": 4.0, "Tc": 16.0, "I": 44.3}}, "structure": {"cell": {"a": 7.106, "c": 19.9}, "sites": [["Li", "6c", 0, 0, 0.3315], ["Tc", "3a", 0, 0, 0], ["I", "18f", 0.0051, 0.3158, 0.0809]], "relaxed_in": "r²SCAN+rVV10", "starting_structure": "a calculated one, made by putting other elements into a structure from the Materials Project or the Crystallography Open Database and relaxing it with the learned potential PET-OMat"}, "ground_state": {"method": "r²SCAN+rVV10", "program": "our DFT code", "energy_above_hull_meV_per_atom": 0, "magnetic_order": "antiferromagnetic"}, "run_times": {"this_property": ["Our DFT code, r²SCAN+rVV10 single point with Bader charges (18 atoms, 100 k-points, spin-polarised): 63 s on 16 vCPUs (AMD EPYC)."]}}